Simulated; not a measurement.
{"formula": "UPt4Au", "space_group": "F-43m", "property": "surface energy and work function", "of": {"face": "(1 1 0)", "terminations": ["2 Pt, with UPt2Au at 1.33 Å beneath it as cut", "UPt2Au, with 2 Pt at 1.33 Å beneath it as cut"]}, "method": {"name": "r²SCAN on a slab", "program": "dft", "known_error": "In our r²SCAN tests on four faces of Fe and Ni, work functions were 0.25 to 1.0 eV too low, and Fe's mean surface energy matched measurement; other magnets' are untested."}, "notes": ["The slab was started in the crystal's magnetic order, and no other was tried at the face.", "Its f electrons can settle in other orbitals than the crystal's, which isn't checked directly. In our tests that moved a metal's surface energy by about 0.1 J/m², and made an oxide's far too high.", "The surface stress is rough: in our test on one face of a metal, it went from 0.8 to 1.9 N/m with the mesh and the thickness.", "The moments are sizes, for each element's outermost atoms, however deep those lie. Each is within a sphere whose radius is about 0.4 of its atom's shortest bond, so a change in that bond at the face changes the value by that alone.", "The cut breaks 17.4 Pt–Au (3.12 to 3.13 Å), 17.4 U–Pt (3.10 to 3.17 Å), 14.9 Pt–Pt (2.65 to 2.68 Å) and 5.0 U–Au (3.27 Å) bonds per nm², for the two new faces together.", "The slab's two sides differ, so its energy and stress are their means, and any pair of numbers is in the order of the terminations.", "The slab is bare and stoichiometric. A learned potential (PET-OMat) chose its cut and starting positions, from which r²SCAN relaxed it, with its middle held. A reconstruction may have been missed, and no other thickness was tried.", "The values leave out spin–orbit coupling.", "The remaining notes are on the crystal's structure and ground state.", "A partly filled 5f shell has several states in r²SCAN, and a calculation can end in one that is up to 0.1 eV per atom above the lowest, with another gap and another ranking of the magnetic orders. In our tests, r²SCAN's volumes for metals with moments on uranium ran from 4% too small to 7% too large.", "DFT can miss strong correlation in the 5f bands of uranium, so the real states at the Fermi level may be quite different.", "r²SCAN can give a metal moments that are too large, or that the real one lacks, and can choose the wrong order."], "caution": "Some of these results are doubtful; see the notes after them.", "values": {"mean_surface_energy_J_per_m2": 1.71, "work_function_eV": [5.04, 4.21], "mean_tensile_surface_stress_averaged_over_directions_N_per_m": 1.7, "outer_atoms_move_out_from_slab_middle_A": [{"Pt": {"least": -0.37, "greatest": -0.19}}, {"Au": -0.11, "Pt": -0.15, "U": -0.23}], "moment_within_spheres_of_topmost_atoms_μB": [{"U": 1.77}, {"U": 2.08}], "their_moment_within_spheres_in_the_crystal_μB": [{"U": 1.98}, {"U": 1.98}]}, "structure": {"cell": {"a": 7.54}, "sites": [["U", "4a", 0, 0, 0], ["Pt", "16e", 0.6245, 0.6245, 0.6245], ["Au", "4c", 0.25, 0.25, 0.25]], "relaxed_in": "r²SCAN", "starting_structure": "a calculated one from the Materials Project", "slab": {"atoms": 48, "thickness_A": 10.6, "surface_cell": {"a": 9.22, "b": 9.27, "gamma": 70.6}}}, "ground_state": {"method": "r²SCAN", "program": "dft", "energy_above_hull_meV_per_atom": 0, "magnetic_order": "antiferromagnetic"}, "notes_on_the_results": {"notes": ["Those differ slightly, which adds to the error of any difference between the runs, and can by itself fail a check.", "Relaxing forms new Pt–Pt bonds of 2.77 Å in place of severed ones.", "It moves Au atoms by up to 1.7 Å, so the values are of a face that has rearranged, and may no longer end as it was cut.", "Another cut of this face gives 1.69 J/m².", "The remaining notes are on the crystal's structure and ground state.", "The ground state's moments on uranium are the spins alone, without the orbital moments that spin–orbit coupling brings. The real moments on uranium, and their order, may be quite different, and in many such metals they vanish.", "In its magnetic order, a distortion strains the crystal by up to 0.4% and shifts atoms by up to 0.03 Å, which is averaged out in the structure that is given.", "Spin–orbit coupling takes the ground state's density of states at the Fermi level from 0.52 to 0.65 per eV per atom."]}, "run_times": {"this_property": ["The learned potential PET-OMat, first guess at the structure, which DFT may not use (12 atoms): 7 s on 4 vCPUs (AMD EPYC).", "The learned potential PET-OMat, screening and relaxations of candidate slabs, 3 runs (at most 96 atoms): from 66 s (1 face) to 4.0 min (7 faces) on 16 vCPUs, summing to 6.3 min.", "r²SCAN relaxation in a fixed cell (24 atoms, 49 k-points, spin-polarised, cell with vacuum, 3 steps): 8.3 min on 16 vCPUs (AMD EPYC).", "r²SCAN single point (24 atoms, 121 k-points, spin-polarised, cell with vacuum): 5.3 min on 32 vCPUs (AMD EPYC).", "r²SCAN single point, 5 runs (spin-polarised): from 2.2 min (12 atoms, 968 k-points) to 20 min (48 atoms, 36 k-points, cell with vacuum) on 16 vCPUs (AMD EPYC), summing to 58 min.", "r²SCAN single point, 2 runs (72 atoms, 36 k-points, spin-polarised, cell with vacuum): 24 to 60 min each on 32 vCPUs.", "r²SCAN relaxation in a fixed cell, with its SCF unconverged, 3 runs (28 k-points, spin-polarised, cell with vacuum): from 56 min (36 atoms, 3 steps) to 1.8 h (48 atoms) on 16 vCPUs (AMD EPYC), summing to 3.7 h.", "r²SCAN relaxation in a fixed cell, out of memory (48 atoms, 28 k-points, spin-polarised, cell with vacuum): 6 s on 32 vCPUs (AMD EPYC).", "r²SCAN relaxation in a fixed cell, unfinished (36 atoms, 28 k-points, spin-polarised, cell with vacuum): 5.0 h on 32 vCPUs (AMD EPYC).", "r²SCAN relaxation in a fixed cell, 2 runs (72 atoms, 16 k-points, spin-polarised, cell with vacuum, 5 steps): 7.8 to 29 min each on 32 vCPUs (AMD EPYC).", "r²SCAN relaxation in a fixed cell, 2 runs (48 atoms, 16 k-points, spin-polarised, cell with vacuum): 13 min (11 steps) and 14 min (6 steps) on 16 vCPUs (AMD EPYC).", "Together these used 314 vCPU-hours.", "These runs were for 7 cuts of its faces together."]}}